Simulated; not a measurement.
{"formula": "K2NHS2O6", "space_group": "C2/c", "property": "band gap under pressure", "method": {"name": "r²SCAN, from cells of slightly less and more volume with the shape and atoms relaxed, at 0 K", "program": "dft", "known_error": "In our tests of r²SCAN on nine mostly stiff crystals without moments, the gap's dE/d ln V was on average 1.0 eV from the measured one and its dE/dP 7 meV per GPa, though a soft crystal's error per GPa can be many times that."}, "notes": ["The remaining notes are on the crystal's structure and ground state.", "A real form can lie above another if it is made at high pressure or temperature. DFT can also misrank two forms, as r²SCAN puts rutile above anatase, and hcp Co above bcc.", "The gap in r²SCAN is typically 20 to 30% too narrow, by our tests."], "caution": "Some of these results are doubtful; see the notes after them.", "values": {"gap_slope_with_pressure_meV_per_GPa": 139, "gap_slope_with_log_volume_eV": -3.86, "least_direct_gap_slope_with_log_volume_eV": -4.21, "hydrostatic_bulk_modulus_GPa": 27.7}, "structure": {"cell": {"a": 12.408, "b": 7.608, "c": 7.069, "beta": 89.83}, "sites": [["K", "8f", 0.1568, 0.1355, 0.3615], ["N", "4e", 0, 0.5797, 0.25], ["H", "4e", 0, 0.4467, 0.25], ["S", "8f", 0.0996, 0.3245, 0.8674], ["O", "8f", 0.0536, 0.2351, 0.032], ["O", "8f", 0.1481, 0.1983, 0.7369], ["O", "8f", 0.1694, 0.4714, 0.9136]], "relaxed_in": "r²SCAN", "starting_structure": "a measured one from the Crystallography Open Database"}, "ground_state": {"method": "r²SCAN", "program": "dft", "energy_above_hull_meV_per_atom": 55, "band_gap_eV": 6.04, "magnetic_order": "none"}, "notes_on_the_results": {"notes": ["With 2% less and more volume (steps of 0.02 in ln V), and the shape and atoms relaxed, the pressure changes by +0.60 and −0.50 GPa, which is a bulk modulus of 27.7 GPa. Each 1% of volume changes a by 0.39%, b by 0.35% and c by 0.26%, and the angles too.", "The r²SCAN gap changes by +79 meV when squeezed and by −76 meV when stretched, so dE/d ln V is −3.86 eV and dE/dP is 139.3 meV per GPa.", "The least direct gap changes by +86 meV when squeezed and by −83 meV when stretched, so its dE/d ln V is −4.21 eV and its dE/dP is 152.0 meV per GPa.", "A small strain leads to a lower energy, so the structure may be unstable, and these results are for it with its symmetry kept.", "The remaining notes are on the crystal's structure and ground state.", "Another structure of this formula, one from the Materials Project in space group Cc, lies 7 meV per atom below the crystal."]}, "run_times": {"this_property": ["r²SCAN relaxation in a fixed cell, 9 runs (24 atoms, 135 k-points): from 14 s (2 steps) to 35 s (7 steps) on 16 vCPUs (AMD EPYC), summing to 3.5 min.", "r²SCAN single point with band energies, 3 runs (24 atoms, 30 k-points, bands at 43 k-points): 9 to 11 s each on 16 vCPUs (AMD EPYC), summing to 31 s.", "Together these used 64 vCPU-minutes."]}}